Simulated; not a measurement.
{"property": "capture of carriers at a defect's level", "host": "monoclinic HfO₂", "formula": "HfO2", "space_group": "P2_1/c", "defect": "Al on a site of Hf next to Ca on a site of Hf", "symbol": "Al_Hf–Ca_Hf", "level": "(-2/-3)", "series": ["Capture at the levels of Al_Hf–Ca_Hf in monoclinic HfO₂", "Capture at the (-2/-3) level of Al_Hf in monoclinic HfO₂, alone and with a neighbouring defect", "Capture at the (-2/-3) level of Ca_Hf in monoclinic HfO₂, alone and with a neighbouring defect"], "method": "Every value is calculated by DFT, and not measured, in our plane-wave PAW DFT code. Each is under its method's name: the screened hybrid HSE06; DD-r²SCAN, which is r²SCAN with a share of 1/ε∞ = 0.22 of unscreened exact exchange; the middle-range hybrid HISS; or plain r²SCAN, whose gap is too narrow. The cell has 144 sites, on r²SCAN's lattice, with one mean-value k-point and smooth cutoffs centred on 510 eV (HSE06 and HISS) and 540 eV (DD-r²SCAN and r²SCAN). Each charge's start came from a search of many sites, shapes and spins in r²SCAN and HSE06, on an earlier build. HSE06 relaxed those starts. To find two states that a downhill path joins, one charge's structure is then given the other charge and relaxed. Each method relaxed both states at those spins, and followed each along the line through the minima, with closed shells kept unpolarised. Lower electronic states were searched for at both minima's structures, and not at the other points. The points take a looser SCF tolerance than the default, which moved a test's energy by under 0.2 meV. Where the carrier leaves its orbital on the defect, the difference of the two curves is extended as a straight line. Levels have Kumagai and Oba's correction (Phys. Rev. B 89, 195205), and count from that method's own band edges. The ions beyond the cell are added, as a second vibration that a point charge displaces, to the relaxation energies, Huang–Rhys factors, light, barriers and cross-sections. Cross-sections follow Alkauskas, Yan and Van de Walle (Phys. Rev. B 90, 075202), on each method's anharmonic curves. All take HSE06's electron–phonon coupling with the bands within 26 meV of the edge, uncorrected for the cell's charge, and a point charge's Sommerfeld factor at HSE06's harmonic mean mass. That analysis is by our own code. There is no spin–orbit coupling, dispersion term, vibrational entropy or narrowing of the gap by vibrations.", "lab_check": {"result": "This kind missed most of the marks that were set before it was compared with measurements. Only its levels passed. The figures are HSE06's, mostly for Si, Ge and GaN, and no gate oxide or silicon nitride was checked.", "levels": "Passed in HSE06 and DD-r²SCAN, and missed in the other two. 55 of 57 were found, and missed by 0.13 eV on average (10% of the gap), and by up to 0.67. DD-r²SCAN's missed by 0.13, HISS's by 0.18 and r²SCAN's by 0.28. Differences within a host missed by 0.14 eV, which is 90% of their mean size, though those over 0.2 eV had the right sign in 93% of pairs. The only three in oxides (Ga₂O₃ and ZnO) were all about 0.4 eV too shallow (34 to 71% of their depth). HSE06's gaps of GaN and AlN are 8% too narrow, and the other hybrids' 5 to 16% too wide. Oxides' gaps may be further off.", "relaxation_energies": "Missed. 20 were too large by 0.17 eV on average (53% of the measured mean), as an offset and not a factor, and the other hybrids' were larger still. In GaN about 0.07 eV of that comes from how the measured ones are defined. Changes within a host were good to 28%, and those over 0.1 eV had the right sign in 96% of pairs. Ten phonon energies were 37% too low, largely as they leave out the ions beyond the cell.", "light": "Missed. All 16 energies were too low, by 0.45 eV on average (17%; DD-r²SCAN's missed by 12% and HISS's by 11%) and by up to 1.3 in ZnO, though changes over 0.2 eV within a host all had the right sign. Ten widths in GaN were within 11% on average, but their order was unreliable.", "cross_sections": "Missed badly. 30 of 44 got a value. The 16 that release under three times their relaxation energy were off by a median factor of 10, and by up to 10⁵. The other 14 were off by a median factor of about 6,000, and by up to 10¹⁰ or more, nearly all too low, as were all 7 at attractive centres.", "barriers": "Missed. The cross-sections' own had a value for only 11, which missed by 0.02 eV on average, or as much as their size. Of the 16 classical barriers on the curves, 8 were under 0.1 eV, and the rest were 0.12 to 2.3 eV. So a high barrier or a small cross-section here doesn't show that the real capture is slow."}, "known_error": "A random sample, of 69 levels of 25 defects, was repeated in HSE06 in a cell about twice as large, at one k-point. In gaps over 2 eV the levels moved by 0.3% of the gap on average, the relaxation energies by 1.5% of their mean and the barriers by 5% of theirs. In narrower gaps those were 1.3%, 7% and 27%, the last mostly in a few cases. Cross-sections typically moved under twofold, but at worst by over 10⁵ (in Ge). By the later, fuller set of those repeats, about one in nine distances between the minima, and one in seven Huang–Rhys factors, moved by 10% or more. Searching 26 crossings in all coordinates changed their barriers by about 20% of their mean, and lowered 5 by over 0.1 eV. In a small cell, VASP's HSE06 repeated 172 sums of the two relaxation energies to 0.3% of their mean in the wider gaps, and to 0.5% in the narrower. In one more it ended in another electronic state, and was 55% higher. A barrier that rests on an extended curve is rough. Searching 61 defects again, with three times the random moves, found a lower state at 7 of their 183 stable charges (4%).", "definitions": "Q is the mass-weighted distance along the straight line from the higher charge's minimum (x = 0) to the lower's (x = 1). A charge's relaxation energy is its energy at the other's structure above its own minimum. Its phonon energy is from the cell's curvature along Q about that minimum, and its Huang–Rhys factor counts the phonons in its relaxation. A barrier on the curves is the least classical energy at which the two states meet, with the carrier at its band's edge. Tunnelling or a crossing off the line can make a real activation energy far lower, and a repulsive centre's field adds to it. Marcus's is (released − λ)²/4λ, for the mean relaxation energy λ, where the two are within twofold. A capture is inverted if it releases more than the final charge's relaxation energy. Light's energies are vertical ones, between the level and that band's edge. They're given where they lie in the gap and both charges keep the carrier on the defect, and don't show that it glows. A width is at half height, for a Gaussian. It takes one vibration along the line for all those in the cell, and so is narrower than they would give wherever soft and stiff ones both take part. A cross-section is for direct capture by many phonons alone, into one final structure, and is the coefficient over √(3kT/m), with the density-of-states mass. It leaves out capture through excited or hydrogen-like states, other vibrations, Auger capture and light, so a real one can be far larger. The carrier is taken to be in its band, though many oxides trap holes by themselves. A host's atom between the sites, with an empty site beside it, has sometimes just swung aside by about 1 Å, with its bonds whole. A small v is a vacancy.", "notes_with_values_in_HSE06_unless_they_name_another_method": ["In this host HSE06 traps a hole with no defect, about 0.11 eV from its band's edge. So a defect binds one only by as much as its level is deeper than that.", "Some of these results are doubtful; see the notes after them."], "band_gap_eV": {"HSE06": 5.72, "DD-r²SCAN": 6.58, "HISS": 6.58, "r²SCAN": 4.59}, "level_above_valence_band_eV": {"HSE06": 1.82, "DD-r²SCAN": 2.28, "HISS": 2.32, "r²SCAN": 1.13}, "distance_between_the_minima_u½Å": {"HSE06": 3.19, "DD-r²SCAN": 3.22, "HISS": 3.23, "r²SCAN": 3.05}, "longest_move_of_an_atom_Å": {"HSE06": 0.25, "DD-r²SCAN": 0.24, "HISS": 0.23, "r²SCAN": 0.24}, "part_of_each_relaxation_energy_from_ions_beyond_the_cell_eV": 0.28, "states": [{"charge": -2, "net_spin_μB": 1, "structure_in_HSE06": "One Al lies 0.35 Å from a 7-fold site of Hf, with 6 O at 1.84 to 2.21 Å. One Ca lies on a 7-fold site of Hf, with 7 O at 2.18 to 2.57 Å. Those two atoms are 3.92 Å apart.", "relaxation_is_a_rough_one_from_an_extended_curve_in": "HSE06 and r²SCAN", "relaxation_energy_eV": {"HSE06": 1.37, "DD-r²SCAN": 1.4, "HISS": 1.54, "r²SCAN": 1.18}, "phonon_energy_meV": {"HSE06": 33, "DD-r²SCAN": 33, "HISS": 34, "r²SCAN": 30}, "Huang_Rhys_factor": {"HSE06": 37.0, "DD-r²SCAN": 37.0, "HISS": 40.0, "r²SCAN": 34.0}}, {"charge": -3, "net_spin_μB": 0, "structure_in_HSE06": "One Al lies on a 7-fold site of Hf, with 6 O at 1.82 to 2.17 Å. One Ca lies on a 7-fold site of Hf, with 7 O at 2.20 to 2.48 Å. Those two atoms are 3.74 Å apart.", "relaxation_energy_eV": {"HSE06": 1.74, "DD-r²SCAN": 1.79, "HISS": 1.88, "r²SCAN": 1.51}, "phonon_energy_meV": {"HSE06": 34, "DD-r²SCAN": 34, "HISS": 35, "r²SCAN": 33}, "Huang_Rhys_factor": {"HSE06": 46.0, "DD-r²SCAN": 47.0, "HISS": 49.0, "r²SCAN": 41.0}}], "electron_capture": {"reaction": "Al_Hf–Ca_Hf(-2) + e⁻ → Al_Hf–Ca_Hf(-3)", "centre": "repulsive", "energy_released_eV": {"HSE06": 3.9, "DD-r²SCAN": 4.3, "HISS": 4.26, "r²SCAN": 3.45}, "Marcus's_barrier_eV": {"HSE06": 0.88, "DD-r²SCAN": 1.15, "HISS": 0.95, "r²SCAN": 0.82}, "emitted_light_eV": {"HSE06": 2.16, "DD-r²SCAN": 2.51, "HISS": 2.38, "r²SCAN": 1.94}, "its_width_at_0_K_eV": {"HSE06": 0.67, "DD-r²SCAN": 0.67, "HISS": 0.69, "r²SCAN": 0.63}, "absorbed_light_that_frees_the_carrier_eV": {"DD-r²SCAN": 5.71, "HISS": 5.8}, "direct_multiphonon_cross_section_at_300_K_cm²": {"HSE06": "under 1e-24", "DD-r²SCAN": "under 1e-24", "HISS": "under 1e-24", "r²SCAN": "under 1e-24"}, "in_HSE06": {"coupling_eV_per_u½Å": 0.021, "coupling_taken_at": "Al_Hf–Ca_Hf(-2)", "Sommerfeld_factor_at_300_K": 0.00016}}, "hole_capture": {"reaction": "Al_Hf–Ca_Hf(-3) + h⁺ → Al_Hf–Ca_Hf(-2)", "centre": "attractive", "energy_released_eV": {"HSE06": 1.82, "DD-r²SCAN": 2.28, "HISS": 2.32, "r²SCAN": 1.13}, "barrier_rests_on_an_extended_curve_in": "HSE06, DD-r²SCAN, HISS and r²SCAN", "barrier_on_the_curves_eV": {"HSE06": 0.04, "r²SCAN": 0.0}, "Marcus's_barrier_eV": {"HSE06": 0.01, "DD-r²SCAN": 0.07, "HISS": 0.05, "r²SCAN": 0.01}, "emitted_light_eV": {"DD-r²SCAN": 0.87, "HISS": 0.77}, "its_width_at_0_K_eV": {"DD-r²SCAN": 0.5, "HISS": 0.53}, "absorbed_light_that_frees_the_carrier_eV": {"HSE06": 3.56, "DD-r²SCAN": 4.07, "HISS": 4.2, "r²SCAN": 2.65}, "doubts_on_the_cross_section": "A value over 1.4e-14 cm² passes what s-wave scattering allows at 300 K, so it only shows that the capture is very fast.", "direct_multiphonon_cross_section_at_300_K_cm²": {"HSE06": 2.7e-13, "DD-r²SCAN": 6.6e-15, "HISS": 2.8e-14, "r²SCAN": 7.4e-13}, "its_range_among_the_hybrids_in_decades": 1.6, "in_HSE06": {"coupling_eV_per_u½Å": 0.023, "coupling_taken_at": "Al_Hf–Ca_Hf(-2)", "Sommerfeld_factor_at_300_K": 45.0, "coefficient_at_300_K_cm³_per_s": 1.8e-06, "cross_section_cm²": {"150 K": 4.1e-13, "450 K": 2.2e-13}, "its_activation_energy_near_300_K_eV": -0.01}}, "agreement_between_methods": {"the_level_lies": {"in the gap's lower half": "HSE06, DD-r²SCAN, HISS and r²SCAN"}, "the_lower_barrier_on_the_curves_is": {"the hole's": "HSE06, DD-r²SCAN, HISS and r²SCAN"}, "the_electron's_capture_is": {"inverted": "HSE06, DD-r²SCAN, HISS and r²SCAN"}, "the_hole's_capture_is": {"inverted": "HSE06, DD-r²SCAN and HISS", "not inverted": "r²SCAN"}, "range_of_λ_among_the_hybrids_as_percent_of_its_mean": 10}, "atoms_in_HSE06": {"orbital_that_takes_the_carrier": "By Löwdin's projections at x = 0.5 and one k-point, which can make like atoms differ, it has 49% on O2 (mostly p) and 35% on O13 (mostly p), and 5% on the half of the atoms that is furthest from the defect.", "bonds_and_near_distances_that_change_most_Å_from_-2_to_-3": ["O2–O13 2.14 → 2.53", "O2–Ca1 2.571 → 2.299", "O3–Al1 1.929 → 2.073", "Hf1–O15 2.119 → 2.259", "Hf1–O2 2.132 → 2.010", "Hf2–O13 2.105 → 2.014", "Hf1–O14 2.214 → 2.282"], "columns": "atom | place at x = 0, in Å from the defect's middle | move to x = 1, in Å | moments at x = 0 and 1, in μB | Bader charges likewise", "nearest_atoms": ["Al1 | -1.37 -1.36 0.32 | 0.08 0.11 -0.06 | 0.01 0.00 | 2.59 2.58", "Ca1 | 1.37 1.36 -0.32 | -0.03 -0.03 0.01 | 0.02 0.00 | 1.60 1.59", "O1 | 0.26 -2.21 0.39 | 0.01 -0.03 0.02 | 0.01 0.00 | -1.47 -1.46", "O2 | -0.84 0.10 -0.70 | 0.25 0.05 0.03 | 0.56 0.00 | -1.11 -1.50", "O3 | -2.44 -2.65 1.28 | 0.00 0.00 -0.01 | 0.00 0.00 | -1.49 -1.46", "O4 | -0.69 -0.50 1.92 | 0.01 -0.01 0.03 | 0.01 0.00 | -1.45 -1.44", "O5 | -2.09 -2.45 -1.24 | 0.02 0.03 -0.01 | 0.00 0.00 | -1.48 -1.48", "O6 | 0.25 3.08 0.42 | 0.01 0.03 0.00 | 0.00 0.00 | -1.35 -1.35", "O7 | -3.00 -0.06 1.04 | 0.04 -0.01 -0.04 | 0.00 0.00 | -1.45 -1.47", "O8 | 2.19 -0.10 1.16 | 0.02 -0.01 0.01 | 0.00 0.00 | -1.41 -1.41", "O9 | 0.64 2.13 -2.32 | -0.01 0.01 0.00 | 0.00 0.00 | -1.36 -1.36", "O10 | 2.63 -0.17 -1.58 | 0.02 -0.01 -0.01 | 0.00 0.00 | -1.40 -1.40", "O11 | 3.10 2.63 -1.41 | 0.01 0.00 0.00 | 0.00 0.00 | -1.41 -1.41", "O12 | 2.66 2.58 1.37 | 0.01 0.01 0.01 | 0.00 0.00 | -1.41 -1.41", "O13 | -2.71 0.11 -1.73 | -0.14 0.02 -0.07 | 0.36 0.00 | -1.15 -1.37", "Hf1 | -1.01 1.05 -2.60 | 0.00 -0.09 0.14 | 0.00 0.00 | 2.75 2.74", "Hf2 | -3.20 -1.54 -2.94 | -0.02 0.05 0.00 | 0.01 0.00 | 2.76 2.75", "O14 | -2.10 0.00 -4.22 | 0.01 -0.02 0.00 | 0.00 0.00 | -1.41 -1.41", "O15 | -1.69 2.52 -3.96 | -0.01 -0.01 0.01 | 0.00 0.00 | -1.41 -1.42"]}, "curves_in_HSE06": {"columns": "x | Q in u½Å | the cell's energy in eV above its own minimum, of Al_Hf–Ca_Hf(-2) | of Al_Hf–Ca_Hf(-3). Brackets mark a point that the curve leaves out, as one charge's electrons are changing their state there or before it, and a dash one that wasn't obtained.", "points": ["-1.25 | -3.99 | 2.628 | (7.702)", "-0.95 | -3.04 | 1.427 | 5.961", "-0.65 | -2.08 | 0.624 | 4.184", "-0.34 | -1.09 | 0.161 | 2.692", "0.00 | 0.00 | 0.000 | 1.458", "0.25 | 0.80 | 0.077 | 0.808", "0.50 | 1.59 | 0.292 | 0.355", "0.75 | 2.39 | 0.620 | 0.088", "1.00 | 3.19 | (1.021) | 0.000", "1.32 | 4.20 | (1.408) | 0.138", "1.66 | 5.28 | – | 0.601", "2.00 | 6.38 | – | 1.407", "2.35 | 7.50 | – | 2.614"]}, "host_crystal": {"primitive_cell_Å": ["5.1136 0.0000 -0.0068", "0.0000 5.1816 0.0000", "-0.8647 0.0000 5.2237"], "supercell_matrix": [[-1, 2, -1], [1, 2, 1], [2, -1, -1]], "nearest_image_Å": 12.4, "means_over_directions_in_r²SCAN": {"optical_permittivity": 4.55, "static_permittivity": 17.6, "mean_longitudinal_optical_phonon_meV": 83}, "masses_of_one_band_and_valley_in_HSE06": {"electron": {"density_of_states": 1.6, "harmonic_mean": 1.3}, "hole": {"density_of_states": 3.1, "harmonic_mean": 2.7}}}, "notes_on_the_results": {"notes_with_values_in_HSE06_unless_they_name_another_method": ["Al_Hf–Ca_Hf(-2) is never the lowest charge (a negative U), by at least 0.10 eV: -1 and -3 are equal at 1.92 eV from the valence band's edge."]}, "run_times": ["HSE06 relaxation and search for lower electronic states in our DFT code, 3 runs (144 atoms): 30 to 38 s each on one H100.", "HSE06 in our DFT code: both charges' relaxations, the points of both curves, and the searches for lower electronic states (144 atoms): 228 s on one H100.", "HSE06 relaxation of the perfect supercell, and band edges in the primitive cell, in our DFT code (144 atoms): 19 s on one H200.", "HSE06 electron–phonon couplings with the band edges in our DFT code (144 atoms): 179 s on one H100.", "DD-r²SCAN in our DFT code: both charges' relaxations, the points of both curves, and the searches for lower electronic states (144 atoms): 286 s on one H100.", "DD-r²SCAN relaxation of the perfect supercell, and band edges in the primitive cell, in our DFT code (144 atoms): 17 s on one H200.", "HISS in our DFT code: both charges' relaxations, the points of both curves, and the searches for lower electronic states (144 atoms): 314 s on one H100.", "HISS relaxation of the perfect supercell, and band edges in the primitive cell, in our DFT code (144 atoms): 49 s on one H200.", "r²SCAN in our DFT code: both charges' relaxations, the points of both curves, and the searches for lower electronic states (144 atoms): 1,194 s on 32 vCPUs (AMD EPYC 9755).", "r²SCAN relaxation of the perfect supercell, and band edges in the primitive cell, in our DFT code (144 atoms): 20 s on 32 vCPUs (AMD EPYC)."]}